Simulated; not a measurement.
{"formula": "AuSbO3", "space_group": "C2/m", "property": "point defect", "of": {"defect": "Te on Sb's site"}, "method": {"name": "r²SCAN supercell at one k-point, searched from several starting structures in PBEsol, corrected for its size, and set against HSE06's band edges", "program": "VASP 6.6.1, with our DFT code for the band edges and the permittivity, and pydefect 0.10.1 for the correction", "known_error": "Twenty donors' levels were 0.15 eV from measured ones on average, but the seven deeper than 0.1 eV were 0.4 off and the worst 1.4; formation energies were 0.5 eV off for Schottky and Frenkel pairs, nearly all in halides, and a like calculation of neutral oxygen vacancies was 0.8 eV off; those tests had no host whose gap r²SCAN closes."}, "notes": ["Charges from +1 to −1 were calculated, in a supercell of 60 atoms whose images lie 9.5 Å apart. There, at one mean-value k-point, away from Γ, VASP relaxed ten defect structures with PBEsol, and then, with r²SCAN, the best at each charge that the defect held. A relaxation stops, often at its first step in the second functional, once it is predicted to gain under 4 meV more in the first or 8 meV in the second, and that gain is counted. One that runs out of steps may have up to 50 meV left. The size correction (after Kumagai and Oba) uses a static permittivity of 5.7 to 7.8 by axis, from our DFT code's perturbation theory with r²SCAN. That functional gives this crystal next to no gap, so the permittivity is a rough one, from a coarse k-mesh that avoids the points of high symmetry, and with the response to a field in HSE06."], "caution": "Some of these results are doubtful; see the notes after them.", "values": {"host_band_gap_eV": 0.52, "stable_charges": [0, -1], "further_charges_may_be_stable": true, "transition_levels": [{"charges": "0/-1", "above_valence_band_eV": null, "below_conduction_band_eV": null}], "formation_energy_with_fermi_level_at_valence_band_top_eV": {"0": null, "-1": 1.73}, "formation_energy_with_fermi_level_in_mid_gap_eV": 1.47, "growth_for_these_energies": {"chemical_potentials_from_elements_at_0_K_eV": {"Te": -3.01, "Sb": -4.35}, "in_equilibrium_with": ["the phases into which the crystal would decompose, in its place", "elemental Au", "solid Au₂O₃ from the Materials Project", "solid Sb₂O₅", "solid TeO₃ from the Materials Project"]}}, "structure": {"cell": {"a": 5.394, "b": 9.218, "c": 6.471, "beta": 105.76}, "sites": [["Au", "4g", 0, 0.1813, 0], ["Sb", "4h", 0, 0.34, 0.5], ["O", "4i", 0.4458, 0, 0.6832], ["O", "8j", 0.1294, 0.1893, 0.329]], "relaxed_in": "r²SCAN", "starting_structure": "a calculated one from the Open Quantum Materials Database"}, "ground_state": {"method": "r²SCAN", "program": "our DFT code", "energy_above_hull_meV_per_atom": 40, "magnetic_order": "none"}, "notes_on_the_results": {"notes": ["The perfect crystal gains by a distortion that a defect or a carrier set off in another calculation, so it is probably unstable at 0 K, and these numbers are for the undistorted form.", "Aligned by the mean electrostatic potential, HSE06's valence-band top lies 0.40 eV below r²SCAN's, and its conduction-band bottom 0.11 eV above r²SCAN's, whose gap is 0.01 eV with the supercell's settings. Since its bands meet or nearly do, r²SCAN's edges needn't be the same states as HSE06's, so whatever rests on them is rough. Spin–orbit coupling is left out, and may narrow that gap by up to a few tenths of an eV. Unless it is said below, a deep level stays put while those edges move, so its depth changes by that edge's shift.", "The level (0/−1) isn't settled: at a charge of 0, no state was found that holds its hole, but with a calculated band mass of 20 free-electron masses that would be bound too tightly for a hydrogen-like model. It isn't known whether the defect can turn positive.", "At a charge of −1, it has 6 O at 2.01 to 2.26 Å, where Sb had 6 O at 1.96 to 2.02 Å.", "By these energies the crystal can't form from O₂ at 1000 K and 1 bar (−1.10 eV for O), so, of the growths that its competing phases allow, the one that needs the least of that gas is taken, whether or not it is the best. These energies put the crystal 40 meV per atom above its competing phases of other formulas, so it is taken as level with them, which narrows the chemical potentials' range or fixes them.", "These further numbers aren't settled. With a calculated band mass of 20 free-electron masses, a hydrogen-like model would bind the hole at a charge of 0 by roughly 6.2 eV, though it doesn't hold for so tight an orbit.", "By a count of its electrons it could be a donor, but no run at a positive charge gave a state that is counted. r²SCAN's valence band lies above HSE06's, and may cover a donor level. So any level near that band may be wrong, and a positive charge may be stable.", "These numbers aren't settled, and are only for information. With the Fermi level at the valence-band top, the formation energy came out at 1.48 eV or less at a charge of 0. A bound isn't a run's energy, but that of the next charge with a weakly bound carrier added.", "With so narrow a gap in r²SCAN the bands are far from parabolic, so the band mass is rough, and so is a shallow level's depth. Only the nearest neighbours are listed, so longer bonds may be left out.", "The remaining notes are on the crystal's structure and ground state.", "The ground state's bands, in r²SCAN, touch or overlap only slightly, and that functional can close a real gap."]}, "run_times": {"this_property": ["Our DFT code, r²SCAN single point, 2 runs (10 atoms): 5 s (63 k-points) and 9 s (245 k-points) on 4 vCPUs.", "Our DFT code, r²SCAN single point with band energies, 5 runs (10 atoms): from 8 s (180 k-points, bands at 27 k-points) to 2.7 min (180 k-points, bands at 1,373 k-points) on 4 vCPUs, summing to 3.4 min.", "Our DFT code, HSE06 single point with band energies, 2 runs (10 atoms, 100 k-points): 52 s (bands at 4 k-points) and 2.2 min (bands at 5 k-points) on 16 vCPUs.", "Our DFT code, r²SCAN DFPT permittivity and Born charges with their ground state (10 atoms, 48 k-points): 2.4 min on 4 vCPUs (AMD EPYC 9R45).", "Our DFT code, HSE06 DFPT permittivity and Born charges with their ground state (10 atoms, 48 k-points): 12 min on 16 vCPUs (AMD EPYC).", "Our DFT code, r²SCAN DFPT Γ-point phonons with their ground state (10 atoms, 48 k-points): 20 s on 16 vCPUs (AMD EPYC).", "pydefect, finite-size charge corrections, 9 runs: 2 s each on 4 vCPUs (Intel Xeon), summing to 18 s.", "Its runs, timed or not, include those on the perfect crystal, and any on an element, but not those behind its hull of competing phases."]}}